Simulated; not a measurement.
{"formula": "HfCrB4", "space_group": "Cmmm", "property": "electric field gradients and quadrupole couplings", "method": {"name": "r²SCAN", "program": "dft", "known_error": "In our tests on 74 crystals, none a known magnet or with a U, 83 quadrupole couplings lay typically 10% from the measured ones, but small ones can be far off, and in four salts with nearly degenerate d orbitals Fe's Mössbauer splittings were mostly 1.6 to 3 times too large."}, "notes": ["The gradients are for atoms at rest. Vzz is the tensor's principal value of largest size. A coupling is the size of eQVzz/h, for the isotope's tabulated quadrupole moment Q (Stone, IAEA, INDC(NDS)-0833, 2021). A site's number counts its element's sites in the structure's order.", "Spin–orbit coupling is left out, which can move the gradients at and beside Hf. In our tests it moved some heavy elements' by next to nothing, and Bi's in Bi₂Se₃ by over half.", "The gradients are those of the magnetic state, whose order, uneven filling of the orbitals or slight distortion can give a site a gradient or an asymmetry that the structure's symmetry forbids. Where it makes a site's atoms differ, the largest is given. An NQR line leaves out the hyperfine field of that order, which would split it.", "The remaining notes are on the crystal's structure and ground state.", "r²SCAN puts the magnetic metals Cr, Fe and Co too low in energy beside many of their compounds, so one that has been made can seem unstable, most of all where that element is among its competing phases.", "r²SCAN can give a metal moments that are too large, or that the real one lacks, and can choose the wrong order."], "caution": "Some of these results are doubtful; see the notes after them.", "structure": {"cell": {"a": 7.142, "b": 9.133, "c": 3.266}, "sites": [["Hf", "4i", 0, 0.1987, 0], ["Cr", "4g", 0.3275, 0, 0], ["B", "4h", 0.1203, 0, 0.5], ["B", "4j", 0, 0.4058, 0.5], ["B", "8q", 0.2248, 0.3409, 0.5]], "relaxed_in": "r²SCAN", "starting_structure": "a calculated one, made by putting other elements into a structure from the Materials Project or the Crystallography Open Database and relaxing it with the learned potential PET-OMat"}, "values": {"sites": {"Hf": {"Vzz_1e21_V_per_m2": -5.59, "asymmetry": 0.11, "isotope": "177Hf", "quadrupole_coupling_size_MHz": 455, "highest_NQR_line_MHz": 97.4}, "Cr": {"Vzz_1e21_V_per_m2": 1.93, "asymmetry": 0.57, "isotope": "53Cr", "quadrupole_coupling_size_MHz": 6.99, "highest_NQR_line_MHz": 3.68}, "B1": {"Vzz_1e21_V_per_m2": -0.65, "asymmetry": 0.87, "Vzz_axis": "along a (towards a neighbouring B)", "isotope": "11B", "quadrupole_coupling_size_MHz": 0.634, "highest_NQR_line_MHz": 0.355}, "B2": {"Vzz_1e21_V_per_m2": -0.34, "asymmetry": 0.98, "isotope": "11B", "quadrupole_coupling_size_MHz": 0.338, "highest_NQR_line_MHz": 0.194}, "B3": {"Vzz_1e21_V_per_m2": -0.85, "asymmetry": 0.1, "Vzz_axis": "at 15° to its shortest bond (to B)", "isotope": "11B", "quadrupole_coupling_size_MHz": 0.834, "highest_NQR_line_MHz": 0.418}}}, "ground_state": {"method": "r²SCAN", "program": "dft", "energy_above_hull_meV_per_atom": 22, "magnetic_order": "antiferromagnetic"}, "notes_on_the_results": {"notes": ["By Löwdin's projections, B1's p orbital along the axis of Vzz holds 0.88 electrons, and the two across it 0.87 each on average; B2's p orbital along the axis of Vzz holds 0.88 electrons, and the two across it 0.89 each on average; B3's p orbital along the axis of Vzz holds 0.90 electrons, and the two across it 0.86 each on average. These counts move charge from anions to cations, so they compare only between sites with like neighbours, and to about 0.03 electron. In our tests an imbalance of under 0.2 electron followed the gradient poorly.", "At Hf and Cr, a coarser mesh of k-points may change the gradient by up to a quarter, or by 0.04 × 10²¹ V/m² where it is small.", "Where the asymmetry is near 1, Vzz's sign and axis say little."]}, "run_times": {"this_property": ["r²SCAN single point with electric field gradients, 2 runs (24 atoms, spin-polarised): 31 s (400 k-points) and 49 s (840 k-points) on 16 vCPUs (AMD EPYC).", "r²SCAN single point (24 atoms, 400 k-points, spin-polarised): 41 s on 16 vCPUs (AMD EPYC).", "Together these used 32 vCPU-minutes."]}}